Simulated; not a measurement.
{"material": "amorphous B₇₆N₂₄ at 2.865 g/cm³", "family": "covalent amorphous films", "design": {"base": "B", "second": "N", "second_percent": 24, "third": null, "third_percent": 0, "fourth": null, "fourth_percent": 0, "packing": 97}, "nominal_atomic_percent": {"B": 76.0, "N": 24.0}, "method": "One cell of this glass, which learned potentials quenched from the melt and DFT then relaxed. One cell's values scatter about the glass's. Springs hindered gas molecules from forming while it was hot, and where there is Si they also hinder any O from bonding to C or H. The density is an input. So fast a quench leaves far more dangling bonds than a real film has, and the composition may really crystallise or unmix. VASP then calculated the cells in r²SCAN+rVV10 at one k-point, without spin. A cell counts as relaxed if no force is over 0.15 eV/Å. A learned potential proposes how the ions follow a strain or a field, and directions in which it slides are pinned. That can leave one cell's modulus a fifth too high. The moduli are Voigt's averages, an upper bound. Neighbours are counted within 0.4 Å of the sum of their covalent radii but not across four-membered rings, and their means are over the atoms other than hydrogen. The mean bond length averages each kind of bond's median, and leaves out bonds to hydrogen. The formation energy is from the elements' crystals and molecules, whose runs had their own cutoff and k-meshes, with no correction. The electrons' responses are plain r²SCAN's. The spectrum is of independent electrons on a finer mesh, with the empty bands raised by HSE06's shift. The index is at 633 nm, from ε∞ in a finite field, with that spectrum's dispersion. A defect's absorption can pull a cell's index below √ε∞.", "check_against_measurements": {"summary": "Against measurements on deposited films, at their measured densities, this method's mean error, and its root-mean-square error in a change, were: Young's modulus 15% high and 31% (9 cases, and 4 with no value); index 31% high and 76% (10 cases, and 7 with no value); dielectric constant κ 4% low and 23% (13 cases, and 1 with no value). Over amorphous materials of all sorts, they were 1% high and 2% for 50 bond lengths, and 1% high and 13% for 53 coordination numbers. The index did no better than predicting no change. No formation energy or thermal conductivity was compared.", "properties": {"Young's modulus": {"bar": "missed, with an error in a change of 31%, against a bar of 22% and 143% for predicting no change", "least_change_taken_as_resolved": "37%"}, "dielectric constant κ": {"bar": "missed, with an error in a change of 23%, against a bar of 15% and 40% for predicting no change", "least_change_taken_as_resolved": "27%"}, "mean bond length": {"bar": "missed, with an error in a change of 2.7% among films, against a bar of 2% and 22% for predicting no change", "least_change_taken_as_resolved": "4%"}, "mean coordination number": {"bar": "missed, with an error in a change of 13% (15% among films), against a bar of 10% and 69% for predicting no change", "least_change_taken_as_resolved": "17%"}}, "failed": {"refractive index": "an error in a change of 76%, against a bar of 3.5% and 18% for predicting no change"}}, "atoms_in_the_cell": {"B": 76, "N": 24}, "density_g_per_cm3": 2.865, "youngs_modulus_gpa": 469.225, "mean_coordination": 4.96, "mean_bond_length_angstrom": 1.692, "formation_energy_ev_per_atom": -0.218, "pressure_gpa": 6.899, "bulk_modulus_gpa": 273.794, "shear_modulus_gpa": 193.197, "failures": [], "structure_from_the_learned_potential": {"cubic_cell_side_angstrom": 8.755, "positions_angstrom": {"B": [[2.94, 5.438, 2.448], [3.269, 2.408, 0.813], [3.881, 0.64, 5.422], [0.211, 7.65, 3.332], [8.371, 6.381, 8.118], [1.023, 0.741, 5.201], [1.834, 6.05, 6.299], [6.173, 1.424, 4.836], [2.128, 3.301, 7.056], [1.429, 5.473, 1.258], [0.526, 7.801, 5.009], [1.097, 1.251, 1.654], [7.013, 4.426, 2.896], [6.79, 8.432, 1.544], [7.417, 7.969, 5.192], [2.201, 1.597, 7.723], [3.823, 6.267, 4.567], [2.483, 1.847, 5.111], [5.651, 2.299, 2.343], [0.5, 6.995, 6.679], [7.331, 7.539, 0.159], [6.712, 3.387, 0.265], [6.388, 5.962, 4.245], [8.504, 1.566, 6.193], [2.998, 8.003, 3.151], [1.308, 6.39, 4.005], [2.396, 8.65, 7.819], [5.297, 8.231, 3.617], [5.081, 4.496, 7.327], [7.639, 0.129, 3.044], [8.307, 0.775, 7.791], [3.582, 2.644, 7.972], [0.598, 4.021, 5.135], [5.37, 4.711, 1.056], [4.745, 1.437, 8.723], [4.229, 5.707, 1.466], [8.56, 2.51, 4.296], [2.627, 4.348, 4.76], [8.441, 3.366, 0.143], [4.306, 8.412, 8.261], [2.73, 2.752, 2.913], [3.416, 7.215, 0.513], [0.412, 4.997, 8.736], [2.885, 5.648, 0.372], [7.881, 5.877, 6.482], [7.769, 7.05, 2.12], [0.32, 8.031, 7.968], [4.272, 5.595, 6.348], [5.131, 8.358, 6.741], [5.792, 6.6, 6.537], [8.499, 1.789, 2.687], [4.319, 0.122, 1.356], [3.424, 8.033, 6.563], [1.073, 0.684, 8.705], [5.138, 3.762, 4.775], [6.661, 6.08, 8.028], [1.555, 8.361, 2.084], [0.65, 6.718, 2.057], [8.485, 8.604, 6.286], [1.846, 4.969, 7.65], [3.386, 4.382, 7.882], [8.592, 3.72, 3.056], [5.361, 6.564, 2.387], [2.415, 0.606, 6.28], [3.731, 1.735, 3.863], [8.389, 1.869, 0.957], [0.371, 3.92, 7.446], [0.562, 2.228, 7.597], [7.008, 3.661, 5.663], [0.857, 3.736, 1.402], [7.085, 0.962, 0.151], [5.839, 7.539, 7.972], [5.279, 2.184, 7.041], [1.184, 4.697, 2.722], [7.052, 1.335, 1.911], [0.781, 0.52, 3.404]], "N": [[6.615, 0.087, 4.183], [6.035, 4.717, 8.48], [2.079, 3.202, 5.563], [5.265, 1.012, 6.051], [3.936, 0.177, 3.926], [1.443, 5.274, 5.011], [6.097, 1.987, 8.364], [6.119, 3.652, 1.762], [3.238, 6.661, 6.048], [8.249, 4.367, 6.234], [6.407, 4.442, 4.36], [2.744, 6.6, 3.552], [5.614, 3.487, 6.332], [2.009, 2.537, 1.621], [6.838, 6.025, 2.698], [7.431, 2.242, 5.251], [5.158, 2.365, 3.942], [4.416, 1.655, 1.46], [5.429, 8.106, 2.054], [6.962, 6.584, 5.481], [2.549, 4.147, 3.264], [4.016, 4.799, 5.024], [5.098, 6.742, 3.961], [3.052, 8.153, 1.696]]}}, "structure_relaxed_by_dft": {"cubic_cell_side_angstrom": 8.755, "positions_angstrom": {"B": [[3.058, 5.442, 2.521], [3.287, 2.393, 0.795], [3.86, 0.704, 5.4], [0.2, 7.642, 3.369], [8.351, 6.427, 8.138], [0.967, 0.819, 5.174], [1.823, 6.08, 6.287], [6.152, 1.414, 4.842], [2.074, 3.333, 7.034], [1.42, 5.434, 1.191], [0.578, 7.83, 4.994], [1.126, 1.239, 1.676], [7.037, 4.368, 2.902], [6.818, 8.407, 1.588], [7.455, 7.959, 5.191], [2.194, 1.629, 7.671], [3.837, 6.284, 4.567], [2.476, 1.857, 5.151], [5.663, 2.282, 2.33], [0.485, 6.992, 6.708], [7.304, 7.594, 0.148], [6.747, 3.387, 0.258], [6.372, 5.945, 4.245], [8.455, 1.561, 6.206], [2.982, 8.032, 3.169], [1.35, 6.452, 4.024], [2.384, 8.727, 7.836], [5.308, 8.231, 3.626], [5.105, 4.504, 7.314], [7.64, 0.156, 3.04], [8.307, 0.775, 7.825], [3.586, 2.673, 7.957], [0.58, 4.067, 5.09], [5.357, 4.673, 1.062], [4.754, 1.484, 8.734], [4.228, 5.671, 1.46], [8.607, 2.3, 4.343], [2.602, 4.362, 4.734], [8.448, 3.365, 0.15], [4.262, 8.425, 8.251], [2.745, 2.788, 2.88], [3.503, 7.133, 0.562], [0.338, 4.992, 8.752], [2.891, 5.64, 0.33], [7.877, 5.875, 6.479], [7.777, 7.002, 2.137], [0.408, 8.047, 7.959], [4.216, 5.575, 6.346], [5.114, 8.382, 6.741], [5.791, 6.628, 6.528], [8.514, 1.775, 2.673], [4.32, 0.116, 1.361], [3.44, 8.04, 6.589], [1.033, 0.766, 8.707], [5.127, 3.759, 4.755], [6.66, 6.082, 8.053], [1.636, 8.404, 2.175], [0.676, 6.532, 2.267], [8.466, 8.61, 6.302], [1.834, 5.009, 7.69], [3.39, 4.418, 7.795], [8.605, 3.648, 3.144], [5.346, 6.543, 2.369], [2.377, 0.619, 6.265], [3.717, 1.753, 3.846], [8.457, 1.803, 0.851], [0.37, 3.945, 7.437], [0.549, 2.259, 7.617], [7.002, 3.655, 5.634], [0.875, 3.696, 1.368], [7.063, 0.935, 0.148], [5.781, 7.517, 8.0], [5.271, 2.204, 7.037], [1.123, 4.691, 2.67], [7.068, 1.324, 1.889], [0.79, 0.533, 3.423]], "N": [[6.625, 0.086, 4.199], [6.031, 4.704, 8.477], [2.016, 3.233, 5.53], [5.241, 1.031, 6.048], [3.955, 0.176, 3.936], [1.43, 5.312, 4.995], [6.101, 1.994, 8.355], [6.142, 3.633, 1.758], [3.22, 6.675, 6.062], [8.243, 4.378, 6.213], [6.4, 4.43, 4.345], [2.779, 6.597, 3.552], [5.616, 3.493, 6.317], [2.043, 2.541, 1.592], [6.825, 5.992, 2.67], [7.398, 2.226, 5.26], [5.153, 2.366, 3.929], [4.438, 1.656, 1.457], [5.439, 8.1, 2.074], [6.956, 6.566, 5.48], [2.536, 4.179, 3.239], [3.995, 4.793, 5.011], [5.106, 6.741, 3.974], [3.066, 8.133, 1.68]]}}, "run_times": ["melt and quenches on learned NEPs in LAMMPS, and an anneal on PET-MAD-S 1.6, 6 runs (100 atoms): 6,436 to 6,781 s each on 4 vCPUs (AMD EPYC).", "r²SCAN+rVV10 relaxation in VASP, 6 runs (100 atoms): 349 to 625 s each on 16 vCPUs (AMD EPYC, Intel Xeon).", "r²SCAN response to a field in VASP, 4 runs (100 atoms): 774 to 1,038 s each on 16 vCPUs (AMD EPYC).", "r²SCAN+rVV10 force constants in VASP, with no result: 182 s on 16 vCPUs (Intel Xeon).", "r²SCAN+rVV10 elastic constants in VASP, 6 runs (100 atoms): 401 to 1,115 s each on 16 vCPUs (AMD EPYC, Intel Xeon).", "HSE06 levels in VASP, 4 runs (100 atoms): 42 to 68 s each on 16 vCPUs (AMD EPYC, Intel Xeon).", "r²SCAN optical spectrum in VASP, 4 runs (100 atoms): 222 to 319 s each on 16 vCPUs (AMD EPYC).", "r²SCAN+rVV10 force constants in VASP, 3 runs (100 atoms): 353 to 683 s each on 16 vCPUs (AMD EPYC, Intel Xeon)."]}